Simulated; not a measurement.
{"formula": "Mg2Pt2In", "space_group": "C2/c", "property": "relaxed structure and formation energy", "method": {"name": "r²SCAN", "program": "our DFT code", "known_error": "On alloys and other crystals with few anions or none in our tests, it missed measured formation enthalpies by 0.05 eV per atom and volumes by 1.5% on average. Its competing phases and elements may have used any of our builds. Put on one zero, their energies agreed within 0.13 meV per atom in nine of ten, but about one magnetic run in fifty ended in another state."}, "notes": ["The values with spin–orbit coupling rest on a further run, with no atom moved. All the others leave it out. In our tests on six compounds, our DFT code and VASP differed by 0.01 eV per atom on average in the coupling's effect on the formation energy.", "The hull is built from a list of measured and predicted phases of these elements, in the same method. Most of those were relaxed by a learned potential and then loosely by DFT, which in a few left the potential's cell as it was.", "In our tests the cohesive energies of 22 transition metals missed by 0.4 eV per atom on average, and a compound carries its elements' errors in proportion.", "The states at the Fermi level are averaged over about 0.1 eV.", "The formation energy is relative to hcp Mg, fcc Pt and tetragonal In.", "Our list of phases has no other structure of this formula, so none was compared."], "structure": {"cell": {"a": 9.983, "b": 5.012, "c": 7.807, "beta": 108.44}, "sites": [["Mg", "8f", 0.1609, 0.1707, 0.1587], ["Pt", "8f", 0.1295, 0.3439, 0.5035], ["In", "4e", 0, 0.7115, 0.25]], "relaxed_in": "r²SCAN", "before_relaxation": {"source": "a guess, made by putting other elements into a known structure and scaling its cell", "space_group": "C2/c", "cell": {"a": 9.401, "b": 5.305, "c": 7.577, "beta": 104.65}, "sites": [["Mg", "8f", 0.1487, 0.1479, 0.149], ["Pt", "8f", 0.1367, 0.3608, 0.503], ["In", "4e", 0, 0.6519, 0.25]]}}, "values": {"formation_energy_eV_per_atom": -0.696, "energy_above_hull_meV_per_atom": 86, "cohesive_energy_eV_per_atom": 4.13, "band_gap_eV": 0.0, "states_at_fermi_level_per_eV_per_atom": 0.26, "unenhanced_sommerfeld_coefficient_mJ_per_K2_per_mol_of_atoms": 0.6, "density_g_per_cm3": 9.92, "volume_Å3_per_atom": 18.53, "magnetic_order": "none", "formation_energy_with_spin_orbit_eV_per_atom": -0.667, "band_gap_with_spin_orbit_eV": 0.0, "states_at_fermi_level_with_spin_orbit_per_eV_per_atom": 0.25, "dimensions_of_bonding": 3, "is_polar": false, "nearest_neighbours_Å": {"Pt–Pt": 2.6, "Pt–In": 2.65, "Mg–Pt": 2.69}, "neighbours": {"Mg": "6 Pt at 2.69 to 3.22 Å, 3 In (1 at 3.02, 1 at 3.14 and 1 at 3.24 Å) and 2 Mg at 3.14 Å", "Pt": "2 Pt at 2.60 and 3.01 Å, 2 In at 2.65 and 2.71 Å and 6 Mg at 2.69 to 3.22 Å", "In": "4 Pt (2 at 2.65 and 2 at 2.71 Å) and 6 Mg (2 at 3.02, 2 at 3.14 and 2 at 3.24 Å)"}, "lowest_mixture_of_other_formulas": [{"formula": "MgPt", "space_group": "P4/mmm", "share_of_atoms": 0.528, "formation_energy_eV_per_atom": -0.912, "structure_is_by_analogy": true}, {"formula": "Mg7Pt4In5", "space_group": "P-6m2", "share_of_atoms": 0.256, "formation_energy_eV_per_atom": -0.631, "structure_is_from": "our own calculations"}, {"formula": "MgPt3In5", "space_group": "C2/c", "share_of_atoms": 0.216, "formation_energy_eV_per_atom": -0.642, "structure_is_from": "Alexandria"}], "energy_above_that_mixture_meV_per_atom": 86}, "notes_on_the_results": {"notes": ["DFT reaches this structure both by itself and after a learned potential has taken the relaxation's first steps. No distortion of lower symmetry was looked for, except any that an order of spins or orbitals brings, so the crystal may be unstable against one.", "The relaxed crystal is itself among the listed phases, one built by analogy with a form of Ca₂Pt₂In.", "No lower state came from starting with parallel spins.", "Its electrons could fill whole bands, but these overlap the next by at least 1.22 eV."]}, "run_times": {"relaxation_and_ground_state": ["The learned potential PET-MAD, first guess at the structure, which DFT may not use (10 atoms): 12 s on 4 vCPUs (AMD EPYC).", "Our DFT code, r²SCAN single point, 3 runs (10 atoms): from 14 s (192 k-points, light settings) to 25 s (64 k-points, spin-polarised) on 4 vCPUs (Intel Xeon), summing to 62 s.", "Our DFT code, r²SCAN single point, 3 runs (10 atoms): from 8 s (192 k-points, spin-polarised, light settings) to 14 s (480 k-points) on 16 vCPUs (Intel Xeon), summing to 32 s.", "Our DFT code, r²SCAN relaxation, 3 runs (10 atoms): from 8 s (96 k-points, 3 steps) to 16 s (240 k-points, 7 steps) on 16 vCPUs (Intel Xeon), summing to 37 s.", "Our DFT code, r²SCAN single point with band energies (10 atoms, 240 k-points, bands at 356 k-points): 20 s on 16 vCPUs (Intel Xeon).", "Our DFT code, r²SCAN single point with density of states (10 atoms, 98 k-points, 784-point k-mesh for the density of states): 16 s on 16 vCPUs (Intel Xeon).", "Our DFT code, r²SCAN+SOC single point with density of states (10 atoms, 98 k-points, 784-point k-mesh for the density of states): 48 s on 16 vCPUs (Intel Xeon).", "Together these used 46 vCPU-minutes."]}}